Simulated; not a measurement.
{"formula": "YCrF7", "space_group": "P2_1/c", "property": "relaxed structure and formation energy", "method": {"name": "r²SCAN+U (U = 1 eV on Cr)", "program": "dft", "known_error": "On oxides and halides with a U in our tests, it missed measured formation enthalpies by 0.03 eV per atom and volumes by 1% on average. Its competing phases and elements may have used any of our builds. Put on one zero, their energies agreed within 0.13 meV per atom in nine of ten, but about one magnetic run in fifty ended in another state."}, "notes": ["A learned potential took the relaxation's first steps, and DFT finished it. No distortion of lower symmetry was looked for, except any that an order of spins or orbitals brings, so the crystal may be unstable against one.", "The hull is built from a list of measured and predicted phases of these elements, in the same method. Most of those were relaxed by a learned potential and then loosely by DFT, which in a few left the potential's cell as it was.", "The energies of the metals with a U, and of O₂, F₂ and Cl₂, each have a shift that is fitted to measured formation enthalpies.", "In our tests on fluorides of Cr and Co, the method favoured the metal's higher valence by about 0.2 eV per metal atom, which bears on the energy above the hull.", "A label such as F1 counts that element's sites, in the structure's order.", "The formation energy is relative to hcp Y (ferromagnetic in r²SCAN, unlike the real metal; the moments lower that metal by about 40 meV per Y atom), Cr's fitted energy and F₂'s fitted energy.", "Our list of phases has no other structure of this formula, so none was compared.", "In our tests on five chlorides and bromides, the gap in r²SCAN with a U was up to 1.5 eV too narrow. We have tested no fluoride, whose gap may be several eV too narrow.", "r²SCAN+U can choose the wrong magnetic order, or give one to a crystal that really has none."], "caution": "Some of these results are doubtful; see the notes after them.", "values": {"formation_energy_eV_per_atom": -3.473, "energy_above_hull_meV_per_atom": 0, "band_gap_eV": 1.1, "gap_is_direct": true, "least_direct_gap_eV": 1.1, "density_g_per_cm3": 3.8, "volume_Å3_per_atom": 13.31, "magnetic_order": "ferromagnetic", "kind_of_order_is_decided_in_this_method": false, "net_moment_μB_per_formula_unit": 2.0, "dimensions_of_bonding": 3, "is_polar": false, "nearest_neighbours_Å": {"Cr–F": 1.8, "Y–F": 2.16}, "neighbours": {"Y": "8 F at 2.16 to 2.41 Å", "Cr": "6 F at 1.80 to 1.87 Å [CrF₆ octahedron]", "F1": "2 Y at 2.16 and 2.18 Å (146° apart)", "F2, F3, F4, F5, F6 and F7": "1 Cr at 1.80 to 1.87 Å and 1 Y at 2.23 to 2.41 Å"}, "shortest_distances_of_other_pairs_Å": {"Y–Cr": 3.91}, "lowest_mixture_of_other_formulas": [{"formula": "CrF4", "space_group": "C2/c", "share_of_atoms": 0.556, "formation_energy_eV_per_atom": -2.607, "structure_is_from": "the Materials Project"}, {"formula": "YF3", "space_group": "Pnma", "share_of_atoms": 0.444, "formation_energy_eV_per_atom": -4.502, "structure_is_from": "the Materials Project"}], "energy_above_that_mixture_meV_per_atom": -24}, "structure": {"cell": {"a": 8.657, "b": 5.402, "c": 11.533, "beta": 117.31}, "sites": [["Y", "4e", 0.1904, 0.2336, 0.2652], ["Cr", "4e", 0.2744, 0.7431, 0.0435], ["F", "4e", 0.0293, 0.597, 0.7255], ["F", "4e", 0.0414, 0.7405, 0.9534], ["F", "4e", 0.2569, 0.5538, 0.168], ["F", "4e", 0.2704, 0.0248, 0.1347], ["F", "4e", 0.2843, 0.0448, 0.4573], ["F", "4e", 0.2918, 0.5673, 0.4218], ["F", "4e", 0.4916, 0.2364, 0.3617]], "relaxed_in": "r²SCAN+U (U = 1 eV on Cr)", "before_relaxation": {"source": "a guess, made by putting other elements into another crystal's structure, and relaxing or resizing it with learned potentials", "space_group": "P2_1/c", "cell": {"a": 8.678, "b": 5.413, "c": 11.629, "beta": 117.25}, "sites": [["Y", "4e", 0.1915, 0.2393, 0.2668], ["Cr", "4e", 0.2735, 0.7449, 0.043], ["F", "4e", 0.0325, 0.5931, 0.7299], ["F", "4e", 0.0413, 0.7403, 0.9539], ["F", "4e", 0.2559, 0.542, 0.1634], ["F", "4e", 0.2679, 0.0177, 0.1374], ["F", "4e", 0.2894, 0.0342, 0.4549], ["F", "4e", 0.2904, 0.5534, 0.4235], ["F", "4e", 0.4929, 0.2412, 0.362]]}}, "notes_on_the_results": {"notes": ["The lowest orders that were compared lie within 1 meV per magnetic atom of each other, so in this method the crystal would order only below about 10 K, if at all, unless other pairs of spins couple more strongly.", "Through its 8 F, Y shares corners with 2 Y and 6 Cr. Through its 6 F, Cr shares corners with 6 Y.", "The relaxed crystal is itself among the listed phases, one built by analogy with a form of YPtF₇.", "The magnetic order is undecided, since the lowest states are too close to rank with confidence.", "The gap depends on the order: in r²SCAN+U and on the same k-points, another state, with opposed spins and no net moment, has a gap that is 0.17 eV wider.", "Occupations of the d shells' natural orbitals, out of 1 for each spin, with U = 1 eV on Cr: Cr, majority 0.96 × 2, 0.36, 0.30, 0.28 and minority 0.29, 0.27, 0.19, 0.14 × 2.", "The electrons with a U may settle in several states, and this is the lowest that a search found in this cell.", "The band gap is direct, at Γ. Both edges of the gap belong to the majority spin."]}, "run_times": {"relaxation_and_ground_state": ["The learned potential PET-OMat, first guess at the structure, which DFT may not use (36 atoms): 10 s on 4 vCPUs (AMD EPYC).", "r²SCAN+U single point, 21 runs (spin-polarised): from 11 s (36 atoms, 12 k-points, light settings) to 3.1 min (36 atoms, 96 k-points) on 16 vCPUs (AMD EPYC), summing to 14 min.", "r²SCAN+U single point, 4 runs (36 atoms, 12 k-points, spin-polarised, light settings): 21 to 49 s each on 4 vCPUs (AMD EPYC), summing to 2.4 min.", "r²SCAN+U search for the lowest filling of the orbitals, 2 runs (36 atoms, 9 k-points, spin-polarised, light settings): 39 s to 5.1 min each on 4 vCPUs (AMD EPYC).", "r²SCAN+U relaxation (36 atoms, 24 k-points, spin-polarised, 9 steps): 41 s on 16 vCPUs (AMD EPYC).", "r²SCAN+U single point (36 atoms, 12 k-points, light settings): 89 s on 4 vCPUs (AMD EPYC).", "r²SCAN+U single point with band energies, 2 runs (36 atoms, 96 k-points, spin-polarised): 39 s (bands at 21 k-points) and 49 s (bands at 57 k-points) on 16 vCPUs (AMD EPYC).", "Together these used 4.9 vCPU-hours."]}}